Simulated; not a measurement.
{"formula": "CaIn2Sb2", "space_group": "R-3m", "property": "relaxed structure and formation energy", "method": {"name": "r²SCAN+rVV10", "program": "dft", "known_error": "On compounds with a large volume per atom in our tests, it missed measured formation enthalpies by 0.06 eV per atom and volumes by 1.7% on average. Its competing phases and elements may have used one too. Put on one zero, their energies agreed within 0.13 meV per atom in nine of ten, but about one magnetic run in fifty ended in another state."}, "notes": ["A learned potential took the relaxation's first steps, and DFT finished it. No distortion of lower symmetry was looked for, except any that an order of spins or orbitals brings, so the crystal may be unstable against one.", "The values with spin–orbit coupling rest on a further run, with no atom moved. All the others leave it out.", "The hull is built from a list of measured and predicted phases of these elements, in the same method. Most of those were relaxed by a learned potential and then loosely by DFT, which in a few left the potential's cell as it was.", "The states at the Fermi level are averaged over about 0.1 eV.", "The formation energy is relative to fcc Ca, fcc In and rhombohedral Sb."], "caution": "Some of these results are doubtful; see the notes after them.", "structure": {"cell": {"a": 4.471, "c": 27.507}, "sites": [["Ca", "3a", 0, 0, 0], ["In", "6c", 0, 0, 0.4495], ["Sb", "6c", 0, 0, 0.263]], "relaxed_in": "r²SCAN+rVV10", "before_relaxation": {"source": "a calculated one from the Alexandria database", "space_group": "R-3m", "cell": {"a": 4.538, "c": 27.813}, "sites": [["Ca", "3a", 0, 0, 0], ["In", "6c", 0, 0, 0.449], ["Sb", "6c", 0, 0, 0.2637]]}}, "values": {"formation_energy_eV_per_atom": -0.567, "energy_above_hull_meV_per_atom": 0, "cohesive_energy_eV_per_atom": 3.19, "band_gap_eV": 0.0, "states_at_fermi_level_per_eV_per_atom": 0.04, "unenhanced_sommerfeld_coefficient_mJ_per_K2_per_mol_of_atoms": 0.09, "density_g_per_cm3": 5.37, "volume_Å3_per_atom": 31.75, "magnetic_order": "none", "formation_energy_with_spin_orbit_eV_per_atom": -0.569, "band_gap_with_spin_orbit_eV": 0.0, "states_at_fermi_level_with_spin_orbit_per_eV_per_atom": 0.04, "dimensions_of_bonding": 3, "is_polar": false, "nearest_neighbours_Å": {"In–In": 2.78, "In–Sb": 2.87, "Ca–Sb": 3.23}, "neighbours": {"Ca": "6 Sb at 3.23 Å [octahedron]", "In": "1 In at 2.78 Å and 3 Sb at 2.87 Å", "Sb": "3 In at 2.87 Å and 3 Ca at 3.23 Å"}, "lowest_mixture_of_other_formulas": [{"formula": "CaInSb", "space_group": "Cmcm", "share_of_atoms": 0.6, "formation_energy_eV_per_atom": -0.79, "structure_is_from": "Alexandria"}, {"formula": "InSb", "space_group": "F-43m", "share_of_atoms": 0.4, "formation_energy_eV_per_atom": -0.201, "structure_is_from": "the Materials Project"}], "energy_above_that_mixture_meV_per_atom": -13}, "notes_on_the_results": {"notes": ["Another structure of this formula, one built by analogy with a form of CaIn₂P₂, in space group P6_3/mmc, lies 3 meV per atom below the crystal, which counts as a tie, and has nearly the same volume.", "No moments survive from a start with parallel spins.", "It has no gap, as the valence and conduction bands overlap, by at least 0.40 eV.", "With spin–orbit coupling it has no gap, as the valence and conduction bands overlap by at least 0.46 eV. Without it there is none, as they overlap by at least 0.40 eV. The two overlaps come from different k-points, so a change in them needn't all be the coupling's."]}, "run_times": {"relaxation_and_ground_state": ["The learned potential PET-MAD, first guess at the structure, which DFT may not use (5 atoms): 15 s on 4 vCPUs (AMD EPYC).", "r²SCAN+rVV10 single point, 4 runs (5 atoms): from 9 s (256 k-points, spin-polarised, light settings) to 13 s (722 k-points) on 4 vCPUs, summing to 41 s.", "r²SCAN+rVV10 relaxation (5 atoms, 256 k-points, 7 steps): 15 s on 4 vCPUs (AMD EPYC).", "r²SCAN+rVV10 single point with band energies, 2 runs (5 atoms, 338 k-points): 10 s (bands at 156 k-points) and 18 s (bands at 582 k-points) on 16 vCPUs (AMD EPYC).", "r²SCAN+rVV10 single point with band energies (5 atoms, 338 k-points, bands at 33 k-points): 11 s on 4 vCPUs (AMD EPYC).", "r²SCAN+rVV10 single point with density of states (5 atoms, 196 k-points, 1,568-point k-mesh for the density of states): 21 s on 4 vCPUs (AMD EPYC).", "r²SCAN+rVV10+SOC single point with density of states (5 atoms, 196 k-points, 1,568-point k-mesh for the density of states): 23 s on 16 vCPUs (Intel Xeon).", "r²SCAN+rVV10+SOC single point with band energies (5 atoms, 196 k-points, bands at 8 k-points): 8 s on 16 vCPUs (AMD EPYC).", "Together these used 23 vCPU-minutes."]}}